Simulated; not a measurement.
{"formula": "YIr", "space_group": "Pm-3m", "property": "relaxed structure and ground state", "method": {"name": "r²SCAN+rVV10", "program": "dft", "spin_orbit_shift_from": {"band gap": "r²SCAN+rVV10+SOC", "formation energy": "r²SCAN+rVV10+SOC"}, "in_general": "The crystal is relaxed with density functional theory in a plane-wave PAW code, using r²SCAN+rVV10, with spin. That is r²SCAN, a meta-GGA functional, with the nonlocal rVV10 term for dispersion forces. DFT starts from a learned potential's guess (PET-MAD or PET-OMat) where that lies near the starting structure, and from the starting structure too where the guess goes far. A few collinear magnetic orders are tried wherever a moment survives, and the relaxation keeps the starting symmetry unless such an order lowers it. All this is at 0 K, for perfectly ordered crystals, without zero-point energy, spin–orbit coupling or a Hubbard U."}, "values": {"volume_Å3_per_atom": 19.72, "density_g_per_cm3": 11.84, "formation_energy_eV_per_atom": -0.841, "cohesive_energy_eV_per_atom": 6.81, "band_gap_eV": 0.0, "formation_energy_with_spin_orbit_eV_per_atom": -0.816, "band_gap_with_spin_orbit_eV": 0.0, "magnetic_order": "antiferromagnetic", "net_spin_moment_μB_per_formula_unit": 0.0, "largest_atomic_spin_moment_μB": 0.21}, "structure": {"cell": {"a": 3.404}, "sites": [["Y", "1a", 0, 0, 0], ["Ir", "1b", 0.5, 0.5, 0.5]], "relaxed_in": "r²SCAN+rVV10", "starting_structure": "a measured one from the Crystallography Open Database", "before_relaxation": {"space_group": "Pm-3m", "cell": {"a": 3.4}, "sites": [["Y", "1a", 0, 0, 0], ["Ir", "1b", 0.5, 0.5, 0.5]]}}, "measured": ["Measured at an unlisted temperature: a = 3.400 Å (Zeitschrift für Metallkunde 80, 192, 1989; COD 1523282). The relaxed volume is 0.3% larger."], "notes_on_the_results": {"notes": ["Relaxed YIr: space group Pm-3m, 2 atoms in the primitive cell, 19.72 Å³ per atom, 11.84 g/cm³", "Neighbours: Y has 8 Ir at 2.95 Å and 6 Y at 3.40 Å. Ir has 8 Y at 2.95 Å and 6 Ir at 3.40 Å.", "Formation energy: −0.841 eV per atom, from hcp Y (space group P6_3/mmc, ferromagnetic in r²SCAN+rVV10, unlike the real metal; the moments lower it by about 40 meV per atom) and fcc Ir (space group Fm-3m).", "Cohesive energy: 6.81 eV per atom, from free atoms. The elements' own are Y 4.34, Ir 7.60. The calculated values leave out spin–orbit coupling.", "Magnetism: undecided, since the lowest states are too close to rank with confidence. The results here are for one of them, which is antiferromagnetic, with no net moment. Spins are opposed in 1/3 of the Ir–Ir pairs at 3.40 Å and in 2/3 at 4.81 Å. The spins form alternating (100) layers, 3.4 Å apart. The moments within atomic spheres, whose radii are about 0.4 of each atom's shortest bond and so grow with it, are Ir ±0.21 μB. DFT often gives a metal weak moments that the real one lacks, so these may not be real.", "This is the lowest state found from six collinear starts. On the structure relaxed from parallel spins, rougher runs with fewer k-points give the states these energies in meV per Ir, by the share of Ir–Ir pairs that are opposed: parallel, 0; this order (1/3 at 3.40 Å), +2.2; no moments, +9.5. With each relaxed and with the full k-points, this state lies 3.0 meV per Ir below parallel spins.", "This order strains the crystal by up to 0.9%, which is averaged out in the structure above.", "Band gap (r²SCAN+rVV10): none, as the valence and conduction bands overlap, by at least 0.43 eV. The density of states at the Fermi level, averaged over about 0.1 eV, is 0.26 per eV per atom.", "Band gap in r²SCAN+rVV10, with spin–orbit coupling: none, as the valence and conduction bands overlap by at least 0.35 eV. Without it there is none, as they overlap by at least 0.43 eV. The two overlaps come from different k-points, so a change in them needn't all be the coupling's. The coupling raises the density of states at the Fermi level by 0.01 per eV per atom, to 0.27.", "Spin moments in μB with the coupling (and without it, on the same k-mesh), started from the ground state's own along c: Ir 0.17 (0.22). Orbital moments aren't counted.", "In r²SCAN+rVV10 the coupling raises the formation energy by 0.025 eV per atom, to −0.816."]}, "run_times": {"this_calculation": ["r²SCAN+rVV10 single point, 9 runs: from 6 s (2 atoms, 256 k-points, spin-polarised) to 38 s (8 atoms, 432 k-points, spin-polarised, light settings) on 4 vCPUs (Intel Xeon), summing to 1.8 min.", "r²SCAN+rVV10 relaxation, 2 runs (2 atoms, 2,916 k-points, spin-polarised): 8 s (4 steps) and 16 s (5 steps) on 4 vCPUs (Intel Xeon).", "r²SCAN+rVV10 relaxation, 4 runs (spin-polarised): from 5 s (4 atoms, 486 k-points, 9 steps) to 11 s (4 atoms, 2,744 k-points, 5 steps) on 16 vCPUs (AMD EPYC), summing to 31 s.", "r²SCAN+rVV10 single point (4 atoms, 686 k-points, spin-polarised, light settings): 12 s on 4 vCPUs (Intel Xeon).", "r²SCAN+rVV10 single point with band energies, 4 runs (4 atoms, 2,744 k-points, spin-polarised): from 8 s (bands at 44 k-points) to 22 s (bands at 813 k-points) on 16 vCPUs, summing to 54 s.", "r²SCAN+rVV10 single point with density of states (4 atoms, 1,728 k-points, spin-polarised): 8 s on 16 vCPUs (AMD EPYC).", "r²SCAN+rVV10+SOC single point with density of states (4 atoms, 1,728 k-points): 58 s on 16 vCPUs (AMD EPYC).", "r²SCAN+rVV10+SOC single point with band energies (4 atoms, 1,728 k-points, bands at 15 k-points): 46 s on 16 vCPUs (AMD EPYC).", "Together these used 62 vCPU-minutes."]}}